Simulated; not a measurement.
{"formula": "TlHg2UBr6", "space_group": "Fm-3m", "property": "refractive index and optical absorption", "method": {"name": "r²SCAN+U by independent particles, moved to HSE06's gap, without excitons, local fields, phonons or spin–orbit coupling", "program": "dft", "known_error": "We have no test on magnets, and in our tests on 54 other crystals with direct gaps over 1.2 eV, it missed the refractive index measured below the gap by 3% on average."}, "notes": ["Spin–orbit coupling, which is left out, splits a partly filled f shell, and may change the gap and this spectrum markedly.", "The onsets share the error of HSE06's gap. We have no test on such magnets, and in our tests on four magnetic dioxides of actinides HSE06 missed the measured gap by 0.3 eV on average.", "The remaining notes are on the crystal's structure and ground state.", "The ground state's moments on uranium are the spins alone, without the orbital moments that spin–orbit coupling brings. The real moments on uranium, and their order, may be quite different, or they may vanish.", "In our tests on UO₂, CeO₂ and CeF₃, the gap in r²SCAN+U was about 1 to 3 eV too narrow (against the measured gaps in Chen and Kaltsoyannis, J. Phys. Chem. C 126, 11426, 2022; Lukens et al., Chemical Science, 2023; and Itoh et al., Journal of Luminescence, 2009).", "With spin–orbit coupling a gap in r²SCAN+U is usually too narrow, so it needn't be nearer the real one than the gap without.", "r²SCAN+U can choose the wrong magnetic order, or give one to a crystal that really has none."], "caution": "Some of these results are doubtful; see the notes after them.", "structure": {"cell": {"a": 11.891}, "sites": [["Tl", "4a", 0, 0, 0], ["Hg", "8c", 0.25, 0.25, 0.25], ["U", "4b", 0.5, 0.5, 0.5], ["Br", "24e", 0.2738, 0, 0]], "relaxed_in": "r²SCAN+U (U = 1 eV on uranium)", "starting_structure": "a calculated one from the Alexandria database"}, "values": {"refractive_index_at_long_wavelengths": 2.02, "electronic_permittivity": 4.09, "refractive_index_at_589_nm": 2.08, "abbe_number": null, "onset_of_direct_absorption_at_1_per_μm_eV": 1.68, "onset_above_band_gap_eV": 0.04, "onset_of_direct_absorption_at_10_per_μm_eV": 2.71, "direct_absorption_at_589_nm_per_μm": 0.49, "efficiency_of_an_ideal_solar_cell_0.5_μm_thick_by_direct_absorption_percent": 18.9}, "ground_state": {"method": "r²SCAN+U", "program": "dft", "energy_above_hull_meV_per_atom": 180, "magnetic_order": "antiferromagnetic"}, "notes_on_the_results": {"notes": ["Every transition is moved up by 0.60 eV, which makes the least direct gap 1.64 eV, as in HSE06. That is also its band gap.", "The transition across r²SCAN+U's least direct gap is forbidden or nearly so: its Kane energy 2|p|²/m is under 0.01 eV. The first transition at that point whose mean Kane energy is 1 eV or more lies 1.95 eV higher.", "The polarisations' onsets lie close together: their spread, from where one reaches 1 per μm to where all do, is 0.02 eV.", "Up to 9 eV, the mean ε₂, smoothed by 0.1 eV, has 7 peaks, of which the lowest in energy and the most prominent are 0.91 at 1.8 eV, 2.8 at 2.9 eV, 2.8 at 5.0 eV and 8.1 at 6.8 eV.", "Light of 589 nm lies above the direct gap, so the index there is the real part of a complex one, which we haven't tested and which can change fast with the wavelength. The mean index rises by 0.4054 from 656 to 486 nm, for an Abbe number of 2.7, which doesn't count, since the crystal absorbs at or near those wavelengths.", "Sunlight (AM1.5G) offers 24.5 mA/cm² above the band gap of 1.64 eV, of which a film 500 nm thick on a mirror, with no reflection at its front, absorbs 15.5. With only the radiative loss of a perfect absorber with that gap, a film's efficiency would be 18.9%.", "In a magnet one shift for all transitions is crude, and those within an ion's own shell, which colour many such crystals, are missing. Its magnetic order, with its orbitals, has less symmetry than the given structure, and so adds to any difference between polarisations. Domains, or warmth, would average that part out. With Tl and uranium, spin–orbit coupling could lower the edge by anything from almost nothing to about 1.2 eV, and no value from this spectrum is corrected for that. If p, d or f levels of Tl, Hg and uranium form a band edge, spin–orbit coupling mixes them, which can brighten a weak or forbidden transition, though not one that parity forbids. r²SCAN+U misplaces the f levels of uranium, so the transitions from or to them are unreliable.", "The order of its spins splits polarisations that the given structure makes alike, so the spread of the onsets is unsure, and the birefringence may owe something to that order."]}, "run_times": {"this_property": ["HSE06 single point with band energies, 2 runs (20 atoms, 16 k-points, bands at 2 k-points, spin-polarised): 5.2 to 5.4 min each on 32 vCPUs (Intel Xeon).", "PBEsol+U single point, 2 runs (20 atoms, 4 k-points, spin-polarised): 20 s each on 4 vCPUs (Intel Xeon).", "PBEsol+U search for the lowest filling of the orbitals (20 atoms, 4 k-points, spin-polarised, light settings): 2.1 min on 4 vCPUs (Intel Xeon).", "r²SCAN+U single point with independent-particle optics, 2 runs (20 atoms, 64 k-points, spin-polarised): 52 s (1 k-point for the optics, 60 empty bands) and 23 min (163 empty bands, k·p interpolation between the k-points) on 16 vCPUs (Intel Xeon).", "Together these used 12 vCPU-hours."]}}